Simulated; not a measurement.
{"formula": "K4MnRu4(CO3)8·8H2O", "space_group": "P-1", "property": "Bader charges", "method": {"name": "r²SCAN+U+rVV10 (U = 1.7 eV on Mn), with Bader's analysis of the density", "program": "our DFT code", "known_error": "In our tests on over 100 crystals, our DFT code's and VASP's mean charges of an element differed by 0.01 e in the median, and by about 0.3 e at most, in perchlorates, where our DFT code's match a calculation with all the electrons."}, "notes": ["Sites are numbered by element in the order of the structure's list, and are given only where an element's atoms differ by 0.05 e or more.", "A Bader charge is not an oxidation state: in a salt it's usually smaller, and in an alloy it also counts how the atoms share the space.", "Our own script averages the atoms' charges, and gives any maximum of the density on a bond between two like atoms of a non-metal or metalloid to those atoms.", "The remaining notes are on the crystal's structure and ground state.", "r²SCAN+U+rVV10 can choose the wrong magnetic order, or give one to a crystal that really has none."], "caution": "The crystal's structure or ground state is in some doubt; see the notes after the results.", "structure": {"cell": {"a": 8.611, "b": 8.868, "c": 9.786, "alpha": 91.09, "beta": 109.57, "gamma": 91.75}, "sites": [["K", "2i", 0.1495, 0.8532, 0.6716], ["K", "2i", 0.1963, 0.6043, 0.2697], ["Mn", "1a", 0, 0, 0], ["Ru", "2i", 0.4571, 0.0523, 0.586], ["Ru", "2i", 0.462, 0.4507, 0.0892], ["H", "2i", 0.0214, 0.3047, 0.0709], ["H", "2i", 0.107, 0.2039, 0.6584], ["H", "2i", 0.0882, 0.3499, 0.5738], ["H", "2i", 0.1402, 0.2815, 0.9809], ["H", "2i", 0.2709, 0.5234, 0.6267], ["H", "2i", 0.3154, 0.0523, 0.9925], ["H", "2i", 0.3048, 0.9373, 0.1079], ["H", "2i", 0.3176, 0.4052, 0.5303], ["C", "2i", 0.1891, 0.973, 0.3243], ["C", "2i", 0.1889, 0.5818, 0.8711], ["C", "2i", 0.4094, 0.2412, 0.8441], ["C", "2i", 0.4567, 0.261, 0.3634], ["O", "2i", 0.0252, 0.2747, 0.6088], ["O", "2i", 0.0394, 0.2421, 0.9922], ["O", "2i", 0.0445, 0.6211, 0.8078], ["O", "2i", 0.051, 0.992, 0.2306], ["O", "2i", 0.2187, 0.0156, 0.4583], ["O", "2i", 0.2289, 0.5163, 0.9954], ["O", "2i", 0.2316, 0.4747, 0.5308], ["O", "2i", 0.2561, 0.9609, 0.0055], ["O", "2i", 0.3049, 0.908, 0.2879], ["O", "2i", 0.3026, 0.6085, 0.8125], ["O", "2i", 0.355, 0.1231, 0.7656], ["O", "2i", 0.3909, 0.2525, 0.9708], ["O", "2i", 0.4071, 0.3747, 0.2882], ["O", "2i", 0.4418, 0.2546, 0.4916], ["O", "2i", 0.4769, 0.8496, 0.6831], ["O", "2i", 0.4821, 0.3496, 0.7995]], "relaxed_in": "r²SCAN+U+rVV10 (U = 1.7 eV on Mn)", "starting_structure": "a measured one from the Crystallography Open Database"}, "values": {"mean_charges_e": {"K": 0.89, "Mn": 1.61, "Ru": 1.4, "H": 0.62, "C": 2.34, "O": -1.23}, "charges_of_unlike_sites_e": {"H1": 0.65, "H2": 0.59, "H3": 0.63, "H4": 0.62, "H5": 0.61, "H6": 0.63, "H7": 0.63, "H8": 0.63, "O1": -1.24, "O2": -1.27, "O3": -1.29, "O4": -1.31, "O5": -1.2, "O6": -1.2, "O7": -1.23, "O8": -1.26, "O9": -1.21, "O10": -1.2, "O11": -1.28, "O12": -1.2, "O13": -1.27, "O14": -1.19, "O15": -1.19, "O16": -1.19}, "mean_basin_volumes_Å3": {"K": 19.4, "Mn": 10.2, "Ru": 12.4, "H": 1.9, "C": 3.4, "O": 15.8}}, "ground_state": {"method": "r²SCAN+U+rVV10", "program": "our DFT code", "energy_above_hull_meV_per_atom": 3, "magnetic_order": "ferromagnetic", "kind_of_order_is_decided_in_this_method": false}, "notes_on_the_results": {"notes": ["The remaining notes are on the crystal's structure and ground state.", "The magnetic order is undecided, since the lowest states are too close to rank with confidence.", "The crystal has moments on Ru, which has no U, and in our tests on such compounds the gap in r²SCAN+U+rVV10 was typically a third of HSE06's.", "The ground state leaves out spin–orbit coupling, which is strong on Ru, and can change or remove the moments, and with them the order and any gap."]}, "run_times": {"this_property": ["Our DFT code, r²SCAN+U+rVV10 single point with Bader charges (65 atoms, 72 k-points, spin-polarised): 3.7 min on 16 vCPUs (AMD EPYC)."]}}